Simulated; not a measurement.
{"formula": "Y6TeO12", "space_group": "R-3", "property": "Seebeck coefficient against doping and temperature", "of": {"carriers": "holes"}, "method": {"name": "Boltzmann equation at a constant relaxation time, on HSE06's bands with spin–orbit coupling, as our own script fitted them to its levels and r²SCAN's", "program": "The DFT code and BoltzTraP2 26.3.1"}, "notes": ["BoltzTraP2 interpolated the bands from 170 k-points that symmetry leaves distinct, and misses further points near the edges by about 2 meV.", "Each mass is that of one parabolic band with as many holes and the same conductivity or Seebeck coefficient.", "The values without an axis are for grains of all orientations side by side.", "While one sign of carrier conducts, the coefficient depends on how the relaxation time changes with energy, and not on its length. The second set of values has scattering in proportion to the density of states, which in doped crystals missed measurements by more, nearly always falling short, and sometimes had the wrong sign.", "Doping only moves the Fermi level in the static crystal's bands, which is crude at 10²¹ per cm³. Phonon drag and polarons are left out, and whether the crystal can be so doped or so heated isn't calculated.", "The remaining notes are on the crystal's structure and ground state.", "The gap in r²SCAN is typically 20 to 30% too narrow, by our tests."], "caution": "Some of these results are doubtful; see the notes after them.", "structure": {"cell": {"a": 9.784, "c": 9.333}, "sites": [["Y", "18f", 0.0415, 0.2532, 0.6441], ["Te", "3a", 0, 0, 0], ["O", "18f", 0.0318, 0.2241, 0.4011], ["O", "18f", 0.0408, 0.185, 0.8888]], "relaxed_in": "r²SCAN", "starting_structure": "a calculated one from the Materials Project"}, "values": {"net_doping_per_cm3": [1e+18, 1e+19, 1e+20, 1e+21], "seebeck_coefficient_microvolt_per_K": {"300 K": [767, 569, 371, 178], "600 K": [825, 627, 429, 230], "900 K": [849, 650, 452, 252]}, "seebeck_coefficient_with_scattering_by_density_of_states_microvolt_per_K": {"300 K": [727, 529, 332, 151], "600 K": [825, 626, 428, 236], "900 K": [866, 668, 470, 273]}, "seebeck_coefficient_by_axis_microvolt_per_K": {"a": {"300 K": [768, 570, 372, 179], "600 K": [824, 626, 428, 229], "900 K": [845, 647, 448, 248]}, "c": {"300 K": [758, 560, 362, 170], "600 K": [833, 635, 437, 242], "900 K": [874, 676, 478, 280]}}, "conductivity_over_relaxation_time_1e18_per_ohm_m_s": {"300 K": [0.0065, 0.064, 0.64, 5.6], "600 K": [0.0042, 0.042, 0.42, 4.0], "900 K": [0.0033, 0.033, 0.33, 3.2]}, "conductivity_over_relaxation_time_by_axis_1e18_per_ohm_m_s": {"a": {"300 K": [0.0085, 0.085, 0.84, 7.4], "600 K": [0.0056, 0.056, 0.56, 5.2], "900 K": [0.0044, 0.044, 0.43, 4.2]}, "c": {"300 K": [0.0024, 0.023, 0.23, 2.0], "600 K": [0.0015, 0.015, 0.15, 1.4], "900 K": [0.0013, 0.013, 0.13, 1.2]}}, "fermi_level_below_the_valence_band_top_eV": {"300 K": [-0.18, -0.12, -0.06, 0.01], "600 K": [-0.41, -0.29, -0.17, -0.05], "900 K": [-0.65, -0.47, -0.29, -0.11]}, "conductivity_mass_in_electron_masses": {"300 K": [4.4, 4.4, 4.4, 5.1], "600 K": [6.6, 6.7, 6.7, 7.1], "900 K": [8.4, 8.4, 8.5, 8.8]}, "seebeck_mass_in_electron_masses": {"300 K": [8.3, 8.3, 8.3, 7.9], "600 K": [6.5, 6.5, 6.5, 6.2], "900 K": [5.2, 5.2, 5.2, 5.0]}, "highest_power_factor_over_relaxation_time_1e10_W_per_m_K2_s": {"300 K": 18, "600 K": 21, "900 K": 20}, "doping_at_that_power_factor_per_cm3": {"300 K": 9e+20, "600 K": 1e+21, "900 K": 1e+21}, "seebeck_coefficient_at_that_power_factor_microvolt_per_K": {"300 K": 187, "600 K": 230, "900 K": 252}, "gap_of_these_bands_eV": 4.75}, "ground_state": {"method": "r²SCAN", "program": "dft", "energy_above_hull_meV_per_atom": 0, "magnetic_order": "none"}, "notes_on_the_results": {"notes": ["The bands are r²SCAN's, corrected by a fit to HSE06's own levels at 36 k-points. Near the edges the fit misses a point that is left out of it by about 2 meV, on average.", "The bands have a gap of 4.75 eV, against a gap of 3.70 eV in r²SCAN with spin–orbit coupling.", "Within 0.3 eV of their top, the valence bands have maxima at a point near k = (0.47, −0.38, 0.25) (6 valleys), at the zone-boundary point k = (0.5, 0.5, 0) (3 valleys, 0.09 eV lower) and at Γ (one valley, 0.19 eV lower). Here k is in the reciprocal axes of the conventional cell. Valleys with a barrier of under 15 meV between them count as one.", "The highest power factor is sought among the dopings of 10¹⁷ to 10²¹ per cm³ that give the coefficient the carriers' own sign, and leave the Fermi level within 0.5 eV of the gap. At 600 and 900 K it is still rising at one of those limits."], "on_the_method": {"known_error": "In our only tests with gaps over 1 eV in r²SCAN, on three oxides and TiCoSb, whose gaps reach 2.2 eV, it fell short of all 14 measured coefficients, typically by a third."}}, "run_times": {"this_property": ["r²SCAN+SOC single point with band energies, 4 runs (19 atoms, 54 k-points): from 24 s (bands at 32 k-points) to 60 s (bands at 90 k-points) on 16 vCPUs (AMD EPYC), summing to 2.7 min.", "Gaussian-process model of a hybrid's correction to the bands, 3 runs: 2 s each on 4 vCPUs (AMD EPYC), summing to 6 s.", "HSE06+SOC single point with band energies, 4 runs (19 atoms, 3×3×3 k-mesh, light settings): from 87 s (bands at 6 k-points) to 2.6 min (bands at 9 k-points) on 32 vCPUs, summing to 7.2 min.", "BoltzTraP2, band interpolation and Boltzmann transport (19 atoms, 13 bands, 170 irreducible k-points): 4 s on 4 vCPUs (AMD EPYC).", "BoltzTraP2, band interpolation and search for valleys (19 atoms, 13 bands, 170 irreducible k-points): 2 s on 4 vCPUs (AMD EPYC).", "Together these used 4.5 vCPU-hours."]}}